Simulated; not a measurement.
{"formula": "AuTi5N4", "space_group": "R-3m", "property": "Bader charges", "method": {"name": "r²SCAN, with Bader's analysis of the density", "program": "our DFT code", "known_error": "In our tests on over 100 crystals, our DFT code's and VASP's mean charges of an element differed by 0.01 e in the median, and by about 0.3 e at most, in perchlorates, where our DFT code's match a calculation with all the electrons."}, "notes": ["Sites are numbered by element in the order of the structure's list, and are given only where an element's atoms differ by 0.05 e or more.", "A Bader charge is not an oxidation state: in a salt it's usually smaller, and in an alloy it also counts how the atoms share the space.", "Our own script averages the atoms' charges, and gives any maximum of the density on a bond between two like atoms of a non-metal or metalloid to those atoms.", "Electrons between the atoms, as in an electride, count as an atom's unless the density has a maximum there.", "The values leave out spin–orbit coupling."], "structure": {"cell": {"a": 3.008, "c": 42.216}, "sites": [["Au", "3a", 0, 0, 0], ["Ti", "3b", 0, 0, 0.5], ["Ti", "6c", 0, 0, 0.1086], ["Ti", "6c", 0, 0, 0.28], ["N", "6c", 0, 0, 0.1953], ["N", "6c", 0, 0, 0.4128]], "relaxed_in": "r²SCAN", "starting_structure": "a calculated one, made by putting other elements into a structure from the Materials Project or the Crystallography Open Database and relaxing it with the learned potential PET-OMat"}, "values": {"mean_charges_e": {"Au": -1.18, "Ti": 1.72, "N": -1.85}, "charges_of_unlike_sites_e": {"Ti1": 1.87, "Ti2": 1.78, "Ti3": 1.58}, "mean_basin_volumes_Å3": {"Au": 23.0, "Ti": 8.4, "N": 11.3}}, "ground_state": {"method": "r²SCAN", "program": "our DFT code", "energy_above_hull_meV_per_atom": 30, "magnetic_order": "none"}, "run_times": {"this_property": ["Our DFT code, r²SCAN single point with Bader charges (10 atoms, 1,024 k-points): 27 s on 4 vCPUs (AMD EPYC)."]}}